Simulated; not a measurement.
{"material": "amorphous Hf₅₁Sc₃₂La₁₇ oxide", "family": "amorphous high-κ oxides", "design": {"base": "Hf", "second": "La", "second_percent": 17, "third": "Sc", "third_percent": 32, "fourth": null, "fourth_percent": 0, "nitrogen": 0}, "nominal_atomic_percent": {"Hf": 18.51, "La": 6.17, "O": 63.7, "Sc": 11.62}, "method": "One cell of this glass, which learned potentials quenched from the melt and DFT then relaxed. One cell's values scatter about the glass's. Springs kept the hot anions from pairing. So fast a quench leaves more disorder than a real glass has, and the composition may really crystallise or unmix. VASP then calculated the cells in r²SCAN+rVV10 at one k-point, without spin. A cell counts as relaxed if no force is over 0.15 eV/Å. A learned potential proposes how the ions follow a strain or a field, and directions in which it slides are pinned. That can leave one cell's modulus a fifth too high. The moduli are Voigt's averages, an upper bound. Neighbours are counted within 1.32 times the cation's usual distance to its three nearest anions, and their means are over the cations. The mean bond length averages each kind of bond's median. The formation energy is from the elements' crystals and molecules, whose runs had their own cutoff and k-meshes, with no correction. The electrons' responses are plain r²SCAN's. The spectrum is of independent electrons on a finer mesh, with the empty bands raised by HSE06's shift. Tauc's line is fitted where α is 30,000 to 200,000 per cm, and no gap is given where it ends well below the cells' lowest transitions. The index is at 633 nm, from ε∞ in a finite field, with that spectrum's dispersion.", "check_against_measurements": {"summary": "Against measurements on dense films and bulk glasses of oxides and oxynitrides, this method's mean error, and its root-mean-square error in a change, were: density 1% low and 5% (45 cases); Young's modulus 18% low and 21% (29 cases); index 1% high and 3% (34 cases); dielectric constant κ 3% low and 37% (76 cases); Tauc gap 13% low and 23% (31 cases, and 1 with no value). Over amorphous materials of all sorts, they were 1% high and 2% for 50 bond lengths, and 1% high and 13% for 53 coordination numbers. No formation energy or thermal conductivity was compared.", "properties": {"density": {"bar": "met", "least_change_taken_as_resolved": "12%"}, "Young's modulus": {"bar": "missed, with an error in a change of 21% (23% among films), against a bar of 11% and 64% for predicting no change", "least_change_taken_as_resolved": "26%"}, "refractive index": {"bar": "missed, with an error in a change of 4.1% among films, against a bar of 3.5% and 19% for predicting no change", "least_change_taken_as_resolved": "7%"}, "dielectric constant κ": {"bar": "missed, with an error in a change of 37% (45% among films), against a bar of 15% and 90% for predicting no change", "least_change_taken_as_resolved": "57%"}, "Tauc gap": {"bar": "missed, with an error in a change of 23%, against a bar of 9% and 39% for predicting no change", "least_change_taken_as_resolved": "26%"}, "mean bond length": {"bar": "missed, with an error in a change of 2.7% among films, against a bar of 2% and 22% for predicting no change", "least_change_taken_as_resolved": "4%"}, "mean coordination number": {"bar": "missed, with an error in a change of 13% (15% among films), against a bar of 10% and 69% for predicting no change", "least_change_taken_as_resolved": "17%"}}}, "atoms_in_the_cell": {"Hf": 19, "La": 6, "O": 65, "Sc": 12}, "density_g_per_cm3": 7.297, "youngs_modulus_gpa": 125.355, "mean_coordination": 6.405, "mean_bond_length_angstrom": 2.194, "formation_energy_ev_per_atom": -3.781, "bulk_modulus_gpa": 128.854, "shear_modulus_gpa": 46.849, "failures": [], "structure_from_the_learned_potential": {"cubic_cell_side_angstrom": 11.012, "positions_angstrom": {"Hf": [[10.423, 1.039, 8.147], [3.734, 8.347, 1.458], [9.829, 4.956, 1.87], [4.87, 5.789, 4.277], [10.16, 3.383, 5.427], [3.91, 4.894, 9.914], [3.223, 0.931, 1.794], [0.949, 9.686, 2.836], [2.009, 5.966, 1.77], [7.323, 0.499, 5.841], [9.413, 6.054, 7.813], [2.13, 3.283, 3.478], [4.026, 6.938, 7.29], [0.893, 6.674, 9.722], [6.644, 6.25, 1.643], [4.187, 1.066, 6.146], [9.536, 9.35, 4.801], [1.852, 9.285, 6.847], [7.676, 0.851, 9.435]], "La": [[9.343, 8.455, 0.923], [6.42, 3.731, 7.347], [0.769, 6.68, 4.88], [9.487, 1.185, 1.868], [5.949, 2.921, 1.15], [1.425, 10.262, 10.32]], "O": [[0.136, 1.922, 6.552], [8.13, 10.418, 1.19], [7.656, 9.96, 4.423], [0.109, 6.206, 0.738], [4.869, 7.497, 5.443], [4.012, 0.247, 8.086], [10.446, 10.979, 3.819], [8.658, 6.523, 2.45], [2.459, 3.392, 9.062], [8.031, 4.824, 0.709], [0.428, 1.402, 9.754], [5.135, 0.735, 1.17], [0.785, 4.573, 5.966], [7.837, 5.088, 8.846], [5.472, 5.677, 10.983], [5.607, 7.971, 8.199], [2.797, 1.225, 10.805], [5.163, 5.515, 8.37], [9.128, 10.453, 6.629], [0.592, 9.23, 5.229], [4.557, 9.053, 10.858], [7.535, 2.055, 2.634], [9.261, 10.694, 9.335], [2.383, 7.494, 6.127], [0.245, 2.513, 3.99], [3.021, 8.66, 8.368], [5.114, 9.353, 2.571], [2.643, 2.425, 5.294], [2.497, 9.963, 1.39], [2.137, 0.243, 3.452], [7.841, 2.172, 10.876], [10.978, 10.287, 1.188], [5.909, 2.003, 5.263], [6.79, 1.173, 7.668], [5.093, 3.199, 9.899], [10.312, 8.434, 3.127], [6.528, 4.944, 5.313], [8.409, 7.625, 8.589], [10.914, 8.416, 10.047], [4.243, 2.716, 7.312], [0.049, 7.341, 7.764], [10.526, 5.193, 9.275], [6.571, 7.097, 3.651], [5.474, 10.507, 5.724], [0.515, 10.239, 8.012], [8.492, 2.143, 5.427], [2.599, 4.515, 0.483], [8.992, 4.867, 6.29], [6.101, 4.587, 2.864], [1.973, 7.808, 2.808], [2.973, 5.139, 3.55], [9.074, 4.296, 3.763], [10.333, 3.396, 0.598], [3.842, 5.187, 6.077], [0.627, 4.953, 2.915], [2.545, 10.89, 5.988], [2.429, 7.219, 0.135], [1.566, 2.255, 1.751], [2.578, 5.963, 8.653], [7.08, 7.785, 0.365], [9.274, 7.435, 5.57], [6.324, 10.565, 9.89], [9.006, 2.392, 8.551], [4.472, 6.638, 2.231], [3.9, 2.545, 2.778]], "Sc": [[8.145, 6.067, 4.536], [3.815, 1.888, 9.179], [6.198, 10.071, 0.862], [4.808, 9.595, 8.951], [1.327, 2.857, 10.88], [6.631, 6.74, 9.457], [5.834, 8.951, 4.378], [8.928, 3.804, 10.131], [0.977, 0.839, 4.98], [9.795, 9.022, 8.277], [7.149, 3.191, 4.133], [2.538, 3.911, 6.885]]}}, "structure_relaxed_by_dft": {"cubic_cell_side_angstrom": 10.972, "positions_angstrom": {"Hf": [[10.284, 0.973, 8.115], [3.739, 8.312, 1.459], [9.774, 4.983, 1.92], [4.841, 5.733, 4.287], [10.104, 3.378, 5.446], [3.975, 4.787, 9.813], [3.126, 1.03, 1.76], [0.95, 9.659, 2.789], [1.95, 5.997, 1.785], [7.311, 0.43, 5.857], [9.448, 5.917, 7.865], [2.054, 3.308, 3.493], [4.028, 6.92, 7.294], [0.97, 6.589, 9.705], [6.616, 6.216, 1.659], [4.181, 1.114, 5.994], [9.527, 9.304, 4.762], [2.108, 9.522, 6.834], [7.626, 0.71, 9.623]], "La": [[9.33, 8.387, 0.822], [6.594, 3.577, 7.38], [0.848, 6.731, 5.015], [9.54, 1.25, 1.771], [5.971, 2.9, 1.174], [1.455, 10.168, 10.248]], "O": [[0.098, 1.898, 6.548], [7.987, 10.532, 0.582], [7.626, 9.857, 4.404], [0.043, 6.254, 0.781], [4.913, 7.424, 5.481], [3.613, 0.096, 7.876], [10.324, 10.924, 3.724], [8.599, 6.548, 2.461], [2.56, 3.266, 8.994], [7.986, 4.781, 0.773], [0.299, 1.367, 9.772], [5.084, 0.772, 1.434], [0.73, 4.568, 6.023], [7.851, 5.016, 8.902], [5.44, 5.614, 10.956], [5.625, 7.979, 8.2], [2.802, 1.221, 10.713], [5.209, 5.47, 8.305], [9.162, 10.439, 6.531], [0.599, 9.368, 5.316], [4.65, 8.965, 10.809], [7.617, 2.012, 2.665], [9.157, 10.499, 9.137], [2.478, 7.697, 6.131], [0.157, 2.507, 3.958], [3.017, 8.602, 8.452], [5.172, 9.27, 2.546], [2.599, 2.467, 5.317], [2.553, 9.973, 1.407], [1.897, 0.442, 3.281], [7.881, 2.171, 10.928], [10.925, 10.206, 1.131], [5.912, 1.921, 5.197], [6.814, 0.955, 7.703], [5.168, 3.124, 9.862], [10.337, 8.376, 3.111], [6.463, 4.863, 5.336], [8.45, 7.525, 8.554], [10.894, 8.344, 9.942], [4.336, 2.642, 7.289], [0.119, 7.148, 7.747], [10.581, 5.037, 9.312], [6.524, 7.019, 3.672], [5.451, 10.424, 5.746], [0.587, 10.232, 7.95], [8.407, 2.183, 5.548], [2.438, 4.704, 0.269], [8.877, 4.8, 6.348], [6.08, 4.544, 2.871], [2.019, 7.818, 2.837], [2.933, 5.144, 3.522], [9.024, 4.322, 3.814], [10.304, 3.417, 0.668], [3.703, 5.218, 6.047], [0.593, 5.005, 2.977], [2.665, 10.857, 5.527], [2.343, 7.356, 0.167], [1.572, 2.445, 1.657], [2.616, 5.889, 8.601], [7.121, 7.673, 0.31], [9.311, 7.394, 5.576], [5.733, 0.132, 9.91], [8.844, 2.3, 8.592], [4.454, 6.603, 2.234], [3.833, 2.603, 2.823]], "Sc": [[8.094, 6.046, 4.592], [3.977, 1.713, 9.124], [6.045, 10.147, 0.858], [4.763, 9.58, 8.897], [1.316, 2.888, 10.707], [6.646, 6.684, 9.428], [5.812, 8.891, 4.39], [8.911, 3.751, 10.165], [0.86, 0.796, 4.945], [9.866, 8.884, 8.115], [7.137, 3.159, 4.139], [2.529, 3.864, 6.906]]}}, "run_times": ["melt and quench on the learned potential PET-MAD-S 1.6 (with VASP's single points, to correct its pressure), 6 runs (99 to 102 atoms): 7,744 to 9,690 s each on 4 vCPUs (AMD EPYC).", "r²SCAN+rVV10 relaxation in VASP, 6 runs (99 to 102 atoms): 639 to 3,854 s each on 16 vCPUs (AMD EPYC, Intel Xeon).", "r²SCAN response to a field in VASP, 4 runs (99 to 102 atoms): 2,729 to 5,316 s each on 16 vCPUs (AMD EPYC).", "r²SCAN+rVV10 force constants in VASP, 4 runs (99 to 102 atoms): 1,146 to 2,600 s each on 16 vCPUs (AMD EPYC).", "r²SCAN+rVV10 elastic constants in VASP, 5 runs (99 to 102 atoms): 1,391 to 3,482 s each on 16 vCPUs (AMD EPYC, Intel Xeon).", "HSE06 levels in VASP, 4 runs (99 to 102 atoms): 309 to 584 s each on 16 vCPUs (AMD EPYC).", "r²SCAN optical spectrum in VASP, 4 runs (99 to 102 atoms): 1,211 to 1,811 s each on 16 vCPUs (AMD EPYC).", "r²SCAN+rVV10 elastic constants in VASP, with no result: 2,197 s on 16 vCPUs (AMD EPYC)."]}